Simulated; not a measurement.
{"formula": "Ga2S3", "space_group": "Cm", "property": "electric field gradients and quadrupole couplings", "method": {"name": "r²SCAN+rVV10", "program": "dft", "known_error": "In our tests on 74 crystals, 83 quadrupole couplings of various elements lay typically 10% from the measured ones, and within 25% four times in five, though small ones can be far off."}, "notes": ["The gradients are for atoms at rest. Vzz is the tensor's principal value of largest size. A coupling is the size of eQVzz/h, for the isotope's tabulated quadrupole moment Q (Stone, IAEA, INDC(NDS)-0833, 2021). A site's number counts its element's sites in the structure's order.", "The remaining notes are on the crystal's structure and ground state.", "The gap in r²SCAN+rVV10 is typically 20 to 30% too narrow, by our tests."], "caution": "The crystal's structure or ground state is in some doubt; see the notes after the results.", "values": {"sites": {"Ga1": {"Vzz_1e21_V_per_m2": -7.55, "asymmetry": 0.08, "Vzz_axis": "towards a neighbouring S", "isotope": "69Ga", "quadrupole_coupling_size_MHz": 31.2, "highest_NQR_line_MHz": 15.6}, "Ga2": {"Vzz_1e21_V_per_m2": -7.84, "asymmetry": 0.45, "Vzz_axis": "at 31° to its shortest bond (to S)", "isotope": "69Ga", "quadrupole_coupling_size_MHz": 32.4, "highest_NQR_line_MHz": 16.7}, "Ga3": {"Vzz_1e21_V_per_m2": -7.06, "asymmetry": 0.22, "Vzz_axis": "towards a neighbouring S", "isotope": "69Ga", "quadrupole_coupling_size_MHz": 29.2, "highest_NQR_line_MHz": 14.7}, "Ga4": {"Vzz_1e21_V_per_m2": -4.16, "asymmetry": 0.08, "Vzz_axis": "at 14° to its shortest bond (to S)", "isotope": "69Ga", "quadrupole_coupling_size_MHz": 17.2, "highest_NQR_line_MHz": 8.62}, "S1": {"Vzz_1e21_V_per_m2": -15.7, "asymmetry": 0.46, "isotope": "33S", "quadrupole_coupling_size_MHz": 26.3, "highest_NQR_line_MHz": 13.6}, "S2": {"Vzz_1e21_V_per_m2": -7.82, "asymmetry": 0.22, "isotope": "33S", "quadrupole_coupling_size_MHz": 13.1, "highest_NQR_line_MHz": 6.62}, "S3": {"Vzz_1e21_V_per_m2": -8.7, "asymmetry": 0.58, "isotope": "33S", "quadrupole_coupling_size_MHz": 14.6, "highest_NQR_line_MHz": 7.69}, "S4": {"Vzz_1e21_V_per_m2": -9.26, "asymmetry": 0.19, "isotope": "33S", "quadrupole_coupling_size_MHz": 15.5, "highest_NQR_line_MHz": 7.81}, "S5": {"Vzz_1e21_V_per_m2": -9.15, "asymmetry": 0.02, "isotope": "33S", "quadrupole_coupling_size_MHz": 15.4, "highest_NQR_line_MHz": 7.68}, "S6": {"Vzz_1e21_V_per_m2": -15.3, "asymmetry": 0.5, "isotope": "33S", "quadrupole_coupling_size_MHz": 25.7, "highest_NQR_line_MHz": 13.4}}}, "structure": {"cell": {"a": 15.758, "b": 3.666, "c": 8.907, "beta": 114.42}, "sites": [["Ga", "2a", 0, 0, 0], ["Ga", "2a", 0.0603, 0, 0.418], ["Ga", "2a", 0.296, 0, 0.6751], ["Ga", "2a", 0.6419, 0, 0.8133], ["S", "2a", 0.1999, 0, 0.4146], ["S", "2a", 0.2399, 0, 0.8783], ["S", "2a", 0.5289, 0, 0.5553], ["S", "2a", 0.5967, 0, 0.0264], ["S", "2a", 0.8942, 0, 0.7275], ["S", "2a", 0.9368, 0, 0.1767]], "relaxed_in": "r²SCAN+rVV10", "starting_structure": "a calculated one from the Alexandria database"}, "ground_state": {"method": "r²SCAN+rVV10", "program": "dft", "energy_above_hull_meV_per_atom": 21, "magnetic_order": "none"}, "notes_on_the_results": {"notes": ["By Löwdin's projections, Ga1's p orbital along the axis of Vzz holds 0.59 electrons, and the two across it 0.54 each on average; Ga2's p orbital along the axis of Vzz holds 0.58 electrons, and the two across it 0.54 each on average; Ga3's p orbital along the axis of Vzz holds 0.58 electrons, and the two across it 0.54 each on average. These counts move charge from anions to cations, so they compare only between sites with like neighbours, and to about 0.03 electron. In our tests an imbalance of under 0.2 electron followed the gradient poorly.", "The remaining notes are on the crystal's structure and ground state.", "The crystal lies 21 meV per atom above another structure of this formula, a measured one (COD 8101056) in space group Cc."]}, "run_times": {"this_property": ["r²SCAN+rVV10 single point with electric field gradients (10 atoms, 160 k-points): 35 s on 4 vCPUs (AMD EPYC).", "r²SCAN+rVV10 single point (10 atoms, 160 k-points): 36 s on 4 vCPUs (AMD EPYC).", "Together these used 4.7 vCPU-minutes."]}}